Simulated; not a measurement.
{"formula": "Y2MnIr3P4", "space_group": "P-4m2", "property": "magnetic moments under pressure", "method": {"name": "r²SCAN, from cells of slightly less and more volume with the shape and atoms relaxed, at 0 K", "program": "dft", "known_error": "In our tests of r²SCAN on three strongly magnetic metals, the net moment's fall with pressure was within 12% of the measured one in two of them, but three times too small in YFe₂, and in 29 crystals whose d ln m/d ln V was 1 or more, another meta-GGA found no magnetic order in half, and typically differed by a factor of two in the rest."}, "notes": ["The values leave out spin–orbit coupling.", "The remaining notes are on the crystal's structure and ground state.", "A non-collinear magnetic order, of which none was calculated, may be lower.", "r²SCAN can give a metal moments that are too large, or that the real one lacks, and can choose the wrong order."], "caution": "The crystal's structure or ground state is in some doubt; see the notes after the results.", "structure": {"cell": {"a": 4.128, "c": 9.534}, "sites": [["Y", "2g", 0, 0.5, 0.2607], ["Mn", "1a", 0, 0, 0], ["Ir", "1b", 0.5, 0.5, 0], ["Ir", "2g", 0, 0.5, 0.6128], ["P", "1c", 0.5, 0.5, 0.5], ["P", "1d", 0, 0, 0.5], ["P", "2g", 0, 0.5, 0.8613]], "relaxed_in": "r²SCAN", "starting_structure": "a calculated one from the Alexandria database"}, "values": {"log_moment_slope_with_log_volume": 1.15, "hydrostatic_bulk_modulus_GPa": 162}, "ground_state": {"method": "r²SCAN", "program": "dft", "energy_above_hull_meV_per_atom": 75, "magnetic_order": "antiferromagnetic"}, "notes_on_the_results": {"notes": ["With 2% less and more volume (steps of 0.02 in ln V), and the shape and atoms relaxed, in the same magnetic order, the pressure changes by +3.38 and −3.09 GPa, which is a bulk modulus of 162 GPa. Each 1% of volume changes a by 0.36% and c by 0.28%.", "The integral of the spin density's size, which is 0.41 μB per atom, changes by −2.43% when squeezed and by +2.16% when stretched, so d ln m/d ln V is 1.15.", "The remaining notes are on the crystal's structure and ground state.", "In its magnetic order, a distortion shifts atoms by up to 0.02 Å, which is averaged out in the structure that is given."]}, "run_times": {"this_property": ["r²SCAN relaxation in a fixed cell, 8 runs (40 atoms, 144 k-points, spin-polarised): from 2.5 min (3 steps) to 8.2 min (4 steps) on 16 vCPUs, summing to 47 min."]}}